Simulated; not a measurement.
{"formula": "AgReO4", "space_group": "Pmn2_1", "property": "refractive index and optical absorption", "method": {"name": "r²SCAN by independent particles, moved to HSE06's gap, without excitons, local fields, phonons or spin–orbit coupling", "program": "dft", "known_error": "In our tests on 54 crystals with direct gaps over 1.2 eV, it missed the refractive index measured below the gap by 3% on average, while Abbe numbers were about a quarter too high, and absorption near the edge was often only half the measured."}, "notes": ["If p, d or f levels of Re form a band edge, spin–orbit coupling mixes them, which can brighten a weak or forbidden transition, though not one that parity forbids.", "The onsets share the error of HSE06's gap. In our tests on 25 oxides of early transition metals to which it gave 2 to 4 eV, HSE06 missed the measured gap, mostly an edge of absorption, by 0.4 eV on average, and was usually too wide.", "Coordinates of k are in the reciprocal axes of the conventional cell.", "The remaining notes are on the crystal's structure and ground state.", "r²SCAN puts Cu's and Ag's filled d levels too high, so such a compound's gap is typically 0.8 to 1.5 eV too narrow, and can close.", "With spin–orbit coupling a gap in r²SCAN is usually too narrow, so it needn't be nearer the real one than the gap without."], "caution": "Some of these results are doubtful; see the notes after them.", "structure": {"cell": {"a": 7.112, "b": 5.224, "c": 5.051}, "sites": [["Ag", "2a", 0, 0.1028, 0], ["Re", "2a", 0, 0.6376, 0.5006], ["O", "2a", 0, 0.3177, 0.4123], ["O", "2a", 0, 0.6656, 0.8428], ["O", "4b", 0.1989, 0.7869, 0.3752]], "relaxed_in": "r²SCAN", "starting_structure": "a calculated one from the Alexandria database"}, "values": {"refractive_index_at_long_wavelengths": 2.05, "electronic_permittivity": 4.2, "refractive_index_at_589_nm": 2.12, "refractive_index_at_589_nm_by_polarisation": {"along a": 2.16, "along b": 2.12, "along c": 2.08}, "birefringence_at_long_wavelengths": 0.065, "birefringence_at_589_nm": 0.079, "abbe_number": 20, "onset_of_direct_absorption_at_1_per_μm_eV": 4.14, "onset_above_band_gap_eV": 0.26, "onset_of_direct_absorption_at_10_per_μm_eV": 4.17, "direct_absorption_at_589_nm_per_μm": 0, "efficiency_of_an_ideal_solar_cell_0.5_μm_thick_by_direct_absorption_percent": 0.0}, "ground_state": {"method": "r²SCAN", "program": "dft", "energy_above_hull_meV_per_atom": 31, "magnetic_order": "none"}, "notes_on_the_results": {"notes": ["Every transition is moved up by 1.17 eV, which makes the least direct gap 4.14 eV, as in HSE06. The band gap in HSE06 is 3.88 eV, and without phonons nothing is absorbed between the two.", "The transition across r²SCAN's least direct gap, at a point near k = (0, 0.5, 0.29), is weak: its Kane energy 2|p|²/m is 0.21 eV, as a mean over polarisations (0.00 along a, 0.00 along b and 0.62 along c). The first transition at that point whose mean Kane energy is 1 eV or more lies 2.18 eV higher. But absorption is strong just above that gap, so the transition across the least direct gap doesn't describe the edge.", "Up to 11 eV, the mean ε₂, smoothed by 0.1 eV, has peaks of 4.1 at 4.7 eV, 7.0 at 6.8 eV and 3.7 at 9.0 eV.", "Spin–orbit coupling, which is left out, narrows the least direct gap by 0.10 eV, and may move the onsets by as much.", "The remaining notes are on the crystal's structure and ground state.", "The crystal lies 31 meV per atom above another structure of this formula, a measured one (COD 2008824) in space group I4_1/a."]}, "run_times": {"this_property": ["HSE06 single point with band energies (12 atoms, 64 k-points, bands at 1 k-point): 29 s on 16 vCPUs (Intel Xeon).", "r²SCAN single point with independent-particle optics (12 atoms, 96 k-points, 48-point k-mesh for the optics, 108 bands, k·p interpolation between the k-points): 83 s on 4 vCPUs (Intel Xeon).", "r²SCAN single point with independent-particle optics (12 atoms, 96 k-points, 1 k-point for the optics, 31 empty bands): 40 s on 4 vCPUs (Intel Xeon).", "Together these used 16 vCPU-minutes."]}}